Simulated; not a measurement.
{"series": "Cu adatoms at steps of Rh", "what_changes": "the step", "about": "These values are gathered from the members' own records, and the series may have further members that aren't given here. A pair of members is compared in the methods that have both. The methods disagree on it if two put it in opposite orders, each by more than any stated margin, and it's otherwise too close to tell if one is within that margin. Signs are counted likewise. A percentage is null where the mean size is within the margin. Agreement between methods doesn't show that they're right.", "quantities": [{"quantity": "barrier for hopping along the step's foot, in eV", "methods_and_checks": ["Plane-wave PAW in the DFT code. Sites and paths were searched on a learned potential that was corrected to each member's first method, and were converged in every semilocal one, while any hybrid's values are single points. The steps lie only four to six rows apart, and wider terraces weren't tried. That, the slab's thinness and its k-mesh can each move a small value by a large part of itself. A barrier for hopping is the highest saddle on the lowest route that was found from the adatom's lowest site to a copy of it, less that site's energy. Against 5 measured barriers along steps, r²SCAN+rVV10's median error is 35% (0.27 eV), and against 10 measured Ehrlich–Schwoebel barriers it is 0.15 eV (120% of their mean size), with 0.68 eV the worst. PBEsol's are 39% and 136%, and RPBE's 30% and 98%. Always guessing the median measured value would err by 18% and 0.05 eV (44%), so both miss our marks. It was noticed afterwards that one measured descent probably counts from a trap at the step's brink. Counted so, r²SCAN+rVV10's median error falls to 0.10 eV (85%), which still misses. Real steps have kinks, at which descent can be easier."], "members": [{"member": "a B step (with a triangular microfacet) of Rh(111)", "note": "Its own record lists a doubt.", "PBEsol": 0.515, "r²SCAN+rVV10": 0.483, "RPBE": 0.428}, {"member": "a close-packed step of Rh(100)", "note": "Its own record lists a doubt.", "PBEsol": 0.533, "r²SCAN+rVV10": 0.527, "RPBE": 0.427}, {"member": "an A step (with a square microfacet) of Rh(111)", "note": "Its own record lists a doubt.", "PBEsol": 0.523, "r²SCAN+rVV10": 0.501, "RPBE": 0.426}], "agreement": {"margin": 0.02, "all methods": {"on_each_member's_sign": {"agree": 3, "disagree": 0}, "on_each_pair's_order": {"agree": 0, "disagree": 0, "too_close_to_tell": 3}}, "r²SCAN+rVV10 against PBEsol": {"on_each_member's_sign": {"agree": 3, "disagree": 0}, "on_each_pair's_order": {"agree": 0, "disagree": 0, "too_close_to_tell": 3}, "mean_difference": -0.02, "mean_absolute_difference_as_percent_of_the_mean_size": 3.8, "mean_absolute_difference_in_changes_between_members_as_percent_of_their_mean_size": null}, "RPBE against PBEsol": {"on_each_member's_sign": {"agree": 3, "disagree": 0}, "on_each_pair's_order": {"agree": 0, "disagree": 0, "too_close_to_tell": 3}, "mean_difference": -0.0967, "mean_absolute_difference_as_percent_of_the_mean_size": 18.5, "mean_absolute_difference_in_changes_between_members_as_percent_of_their_mean_size": null}}}, {"quantity": "Ehrlich–Schwoebel barrier, by a hop, in eV", "methods_and_checks": ["Plane-wave PAW in the DFT code. Sites and paths were searched on a learned potential that was corrected to each member's first method, and were converged in every semilocal one, while any hybrid's values are single points. The steps lie only four to six rows apart, and wider terraces weren't tried. That, the slab's thinness and its k-mesh can each move a small value by a large part of itself. An Ehrlich–Schwoebel barrier is the descent's saddle less that of the terrace's hop. Against 5 measured barriers along steps, r²SCAN+rVV10's median error is 35% (0.27 eV), and against 10 measured Ehrlich–Schwoebel barriers it is 0.15 eV (120% of their mean size), with 0.68 eV the worst. PBEsol's are 39% and 136%, and RPBE's 30% and 98%. Always guessing the median measured value would err by 18% and 0.05 eV (44%), so both miss our marks. It was noticed afterwards that one measured descent probably counts from a trap at the step's brink. Counted so, r²SCAN+rVV10's median error falls to 0.10 eV (85%), which still misses. Real steps have kinks, at which descent can be easier."], "members": [{"member": "a B step (with a triangular microfacet) of Rh(111)", "note": "Its own record lists a doubt.", "PBEsol": 0.449, "r²SCAN+rVV10": 0.485, "RPBE": 0.346}, {"member": "a close-packed step of Rh(100)", "note": "Its own record lists a doubt.", "PBEsol": 0.282, "r²SCAN+rVV10": 0.349, "RPBE": 0.21}, {"member": "an A step (with a square microfacet) of Rh(111)", "note": "Its own record lists a doubt.", "PBEsol": 0.342, "r²SCAN+rVV10": 0.378, "RPBE": 0.251}], "agreement": {"margin": 0.02, "all methods": {"on_each_member's_sign": {"agree": 3, "disagree": 0}, "on_each_pair's_order": {"agree": 3, "disagree": 0}}, "r²SCAN+rVV10 against PBEsol": {"on_each_member's_sign": {"agree": 3, "disagree": 0}, "on_each_pair's_order": {"agree": 3, "disagree": 0}, "mean_difference": 0.0463, "mean_absolute_difference_as_percent_of_the_mean_size": 13.0, "mean_absolute_difference_in_changes_between_members_as_percent_of_their_mean_size": 18.6}, "RPBE against PBEsol": {"on_each_member's_sign": {"agree": 3, "disagree": 0}, "on_each_pair's_order": {"agree": 3, "disagree": 0}, "mean_difference": -0.0887, "mean_absolute_difference_as_percent_of_the_mean_size": 24.8, "mean_absolute_difference_in_changes_between_members_as_percent_of_their_mean_size": 18.6}}}, {"quantity": "Ehrlich–Schwoebel barrier, by exchange, in eV", "methods_and_checks": ["Plane-wave PAW in the DFT code. Sites and paths were searched on a learned potential that was corrected to each member's first method, and were converged in every semilocal one, while any hybrid's values are single points. The steps lie only four to six rows apart, and wider terraces weren't tried. That, the slab's thinness and its k-mesh can each move a small value by a large part of itself. An Ehrlich–Schwoebel barrier is the descent's saddle less that of the terrace's hop. Against 5 measured barriers along steps, r²SCAN+rVV10's median error is 35% (0.27 eV), and against 10 measured Ehrlich–Schwoebel barriers it is 0.15 eV (120% of their mean size), with 0.68 eV the worst. PBEsol's are 39% and 136%, and RPBE's 30% and 98%. Always guessing the median measured value would err by 18% and 0.05 eV (44%), so both miss our marks. It was noticed afterwards that one measured descent probably counts from a trap at the step's brink. Counted so, r²SCAN+rVV10's median error falls to 0.10 eV (85%), which still misses. Real steps have kinks, at which descent can be easier."], "members": [{"member": "a B step (with a triangular microfacet) of Rh(111)", "note": "Its own record lists a doubt.", "PBEsol": 0.601, "r²SCAN+rVV10": 0.514, "RPBE": 0.566}, {"member": "a close-packed step of Rh(100)", "note": "Its own record lists a doubt.", "PBEsol": 0.793, "r²SCAN+rVV10": 0.707, "RPBE": 0.736}, {"member": "an A step (with a square microfacet) of Rh(111)", "note": "Its own record lists a doubt.", "PBEsol": 0.774, "r²SCAN+rVV10": 0.699, "RPBE": 0.708}], "agreement": {"margin": 0.02, "all methods": {"on_each_member's_sign": {"agree": 3, "disagree": 0}, "on_each_pair's_order": {"agree": 2, "disagree": 0, "too_close_to_tell": 1}}, "r²SCAN+rVV10 against PBEsol": {"on_each_member's_sign": {"agree": 3, "disagree": 0}, "on_each_pair's_order": {"agree": 2, "disagree": 0, "too_close_to_tell": 1}, "mean_difference": -0.0827, "mean_absolute_difference_as_percent_of_the_mean_size": 11.4, "mean_absolute_difference_in_changes_between_members_as_percent_of_their_mean_size": 6.2}, "RPBE against PBEsol": {"on_each_member's_sign": {"agree": 3, "disagree": 0}, "on_each_pair's_order": {"agree": 2, "disagree": 0, "too_close_to_tell": 1}, "mean_difference": -0.0527, "mean_absolute_difference_as_percent_of_the_mean_size": 7.3, "mean_absolute_difference_in_changes_between_members_as_percent_of_their_mean_size": 16.1}}}, {"quantity": "energy at the step's foot, from the terrace, in eV", "methods_and_checks": ["Plane-wave PAW in the DFT code. Sites and paths were searched on a learned potential that was corrected to each member's first method, and were converged in every semilocal one, while any hybrid's values are single points. The steps lie only four to six rows apart, and wider terraces weren't tried. That, the slab's thinness and its k-mesh can each move a small value by a large part of itself. It is negative where the step's foot binds the adatom more strongly than the terrace does. It wasn't checked against measurements."], "members": [{"member": "a B step (with a triangular microfacet) of Rh(111)", "note": "Its own record lists a doubt.", "PBEsol": -0.721, "r²SCAN+rVV10": -0.716, "RPBE": -0.533}, {"member": "a close-packed step of Rh(100)", "note": "Its own record lists a doubt.", "PBEsol": -0.366, "r²SCAN+rVV10": -0.351, "RPBE": -0.268}, {"member": "an A step (with a square microfacet) of Rh(111)", "note": "Its own record lists a doubt.", "PBEsol": -0.875, "r²SCAN+rVV10": -0.882, "RPBE": -0.681}], "agreement": {"margin": 0.02, "all methods": {"on_each_member's_sign": {"agree": 3, "disagree": 0}, "on_each_pair's_order": {"agree": 3, "disagree": 0}}, "r²SCAN+rVV10 against PBEsol": {"on_each_member's_sign": {"agree": 3, "disagree": 0}, "on_each_pair's_order": {"agree": 3, "disagree": 0}, "mean_difference": 0.00433, "mean_absolute_difference_as_percent_of_the_mean_size": 1.4, "mean_absolute_difference_in_changes_between_members_as_percent_of_their_mean_size": 4.3}, "RPBE against PBEsol": {"on_each_member's_sign": {"agree": 3, "disagree": 0}, "on_each_pair's_order": {"agree": 3, "disagree": 0}, "mean_difference": 0.16, "mean_absolute_difference_as_percent_of_the_mean_size": 24.5, "mean_absolute_difference_in_changes_between_members_as_percent_of_their_mean_size": 18.9}}}, {"quantity": "adsorption energy at the step's foot, in eV", "methods_and_checks": ["Plane-wave PAW in the DFT code. Sites and paths were searched on a learned potential that was corrected to each member's first method, and were converged in every semilocal one, while any hybrid's values are single points. The steps lie only four to six rows apart, and wider terraces weren't tried. That, the slab's thinness and its k-mesh can each move a small value by a large part of itself. An adsorption energy is from the clean slab and the free atom, and is negative where the atom binds. Against 26 measured adsorption energies of metal atoms, nearly all on metals, r²SCAN+rVV10's median error is 26% (0.53 eV; always guessing the measured median gives 15%), and it binds too strongly in 21. That misses our mark of 10%."], "members": [{"member": "a B step (with a triangular microfacet) of Rh(111)", "note": "Its own record lists a doubt.", "PBEsol": -4.121, "r²SCAN+rVV10": -4.146, "RPBE": -3.099}, {"member": "a close-packed step of Rh(100)", "note": "Its own record lists a doubt.", "PBEsol": -4.287, "r²SCAN+rVV10": -4.322, "RPBE": -3.259}, {"member": "an A step (with a square microfacet) of Rh(111)", "note": "Its own record lists a doubt.", "PBEsol": -4.281, "r²SCAN+rVV10": -4.324, "RPBE": -3.253}], "agreement": {"margin": 0.02, "all methods": {"on_each_member's_sign": {"agree": 3, "disagree": 0}, "on_each_pair's_order": {"agree": 2, "disagree": 0, "too_close_to_tell": 1}}, "r²SCAN+rVV10 against PBEsol": {"on_each_member's_sign": {"agree": 3, "disagree": 0}, "on_each_pair's_order": {"agree": 2, "disagree": 0, "too_close_to_tell": 1}, "mean_difference": -0.0343, "mean_absolute_difference_as_percent_of_the_mean_size": 0.8, "mean_absolute_difference_in_changes_between_members_as_percent_of_their_mean_size": 10.8}, "RPBE against PBEsol": {"on_each_member's_sign": {"agree": 3, "disagree": 0}, "on_each_pair's_order": {"agree": 2, "disagree": 0, "too_close_to_tell": 1}, "mean_difference": 1.03, "mean_absolute_difference_as_percent_of_the_mean_size": 24.3, "mean_absolute_difference_in_changes_between_members_as_percent_of_their_mean_size": 3.6}}}]}